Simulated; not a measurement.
{"material": "amorphous SiO₂/largely crystalline HfO₂ with an oxide layer of Pm", "family": "dipole layers between amorphous silica and largely crystalline hafnia", "design": {"dopant": "Pm", "codopant": null, "share": 50}, "added_cations_1e14_per_cm2": {"Pm": 7.26}, "method": "Learned potentials made this structure. NEP89 quenched the two films, and PET-MAD relaxed them, and then, with every mass set to 25 u, melted the middle of the stack at 5000 K, held it at 3200 K for 4.5 ps, cooled it to 1400 K in 9 ps and then to 100 K, and relaxed it. r²SCAN in our DFT code at 500 eV (PAW, Γ point, dipole correction) then relaxed it for up to 12 steps, towards 0.12 eV/Å. Atoms tagged 0 stayed where the potentials put them, and those tagged 2 moved as one body. The undoped stacks' and crystalline oxides' values were calculated beforehand in our DFT code, with the same PAW files. A threshold shift is the vacuum step of a blank, which is the same stack with a layer of HfO₂, less this stack's. The learned potential is poor for open 4f shells, so it melted La in place of Pm, and only the DFT relaxation tells the two apart. There Pm is trivalent, with its 4f electrons held in the core, so their levels are left out of the gap.", "check_against_measurements": "This method missed its check: for six elements, differences between mean shifts were 0.32 V off, where 0.25 was allowed and predicting no change gives 0.44. That supports a large change's direction, and not its size. The other quantities are unchecked. No measured shift was compared for Pm.", "limits": "There is no silicon channel, gate metal or fixed charge, and the layer was put at the interface by hand. The potentials have no explicit long-range electrostatics. PET-MAD's energies favour large dipoles more than r²SCAN's do, so it probably exaggerates differences between layers. The slab's free faces can set its gap. The melt's height is fixed by an assumed volume for each oxide, which the added thickness mostly repeats.", "note": "This is one small glass. Its step scatters from glass to glass by 0.6 to 1.2 V, depending on the layer, so only the mean of many is a prediction. A state's shares are as our DFT code divides it among the atoms, and another division would give other shares.", "caution": "Some of these results are doubtful; see the notes after them.", "zero_of_the_shifts": "The blank only adds HfO₂ to HfO₂, which should shift nothing, yet its vacuum step lies 0.26 ± 0.05 V from that of the stack with no layer, for an unknown cause. So the zero of these shifts is unsure by about that much, and those from the blank were mostly more negative than the measured ones.", "threshold_shift_of_all_cells_V": {"mean": -0.532, "standard_error": 0.08, "cells": 127, "mean_from_the_stack_with_no_layer": -0.267}, "r2SCAN": {"vacuum_step_hafnia_less_silica_eV": -0.946, "slab_gap_eV": 4.388, "highest_filled_state_shares": {"Si": 0.0, "O": 0.95, "Hf": 0.03, "Pm": 0.01}, "lowest_empty_state_shares": {"Si": 0.0, "O": 0.39, "Hf": 0.6, "Pm": 0.0}, "threshold_shift_V": -1.076, "largest_force_left_eV_per_angstrom": 0.307, "dopants": {"Pm": {"effective_coordination_number": 5.4, "oxygen_bond_angstrom": 2.375, "share_of_its_oxygens_on_Si": 0.41, "share_of_its_oxygens_on_Hf": 0.59}}, "Si_O_Si_bridges": 43, "oxygens_on_one_Si": 10, "O_O_bonds": 0}, "structure_from_the_learned_potentials": {"cell_angstrom": [10.5, 10.5, 30.0], "elements": "Si O Si O Si O Si Si O O O Si O Si O O O Si O O O O Si O Si O O O O Si O O O O O O Si Si Si Si Si O O O O O Si O O O O O O O O O Si O O O Si Si O O O Si O Si O O Si Si O O Hf Hf O O Hf O Hf O O O O Hf Hf O Hf O Hf O O Hf O O O O O Hf O Hf O O O O Hf O O O O Hf O O Hf O O Hf Hf O O Hf O Hf Hf O Hf O O O Hf O O O Hf O O O O O O Hf Hf O Pm O O O Pm Pm O Pm O Pm O Pm O O Pm O O O Pm O", "tags": "01010000111111011111110110011001001011101000011110000010000101001101001012122112212112211222111221112121111122121111221112221212122122122212122211111111111111111111", "positions_angstrom": [[3.743, 9.258, 7.573], [5.56, 4.323, 10.674], [0.996, 9.025, 6.732], [3.967, 2.26, 11.349], [5.669, 6.847, 7.739], [3.729, 0.395, 7.787], [1.188, 6.043, 6.412], [9.689, 3.949, 6.181], [8.627, 0.537, 10.887], [8.368, 9.109, 9.107], [7.501, 4.882, 12.336], [10.005, 1.671, 13.4], [1.855, 6.948, 10.33], [1.91, 5.348, 10.734], [6.398, 7.084, 9.164], [8.518, 0.945, 13.461], [5.43, 6.705, 12.025], [8.262, 8.201, 12.677], [0.43, 4.789, 10.26], [9.687, 5.477, 13.956], [2.679, 8.389, 16.018], [0.49, 0.675, 12.544], [3.985, 4.706, 6.534], [0.113, 1.703, 14.887], [4.652, 0.95, 12.042], [5.349, 4.508, 5.608], [6.988, 3.467, 7.442], [9.636, 3.138, 12.783], [6.282, 1.384, 12.127], [10.188, 5.199, 8.847], [9.614, 4.097, 7.808], [4.438, 10.029, 11.347], [8.946, 6.193, 9.131], [3.477, 3.138, 6.772], [2.312, 5.275, 12.36], [4.702, 2.614, 8.854], [5.938, 5.182, 12.009], [7.636, 0.489, 12.183], [4.314, 3.396, 10.215], [4.295, 1.884, 7.469], [8.661, 4.358, 13.403], [2.595, 9.152, 6.424], [4.532, 5.652, 7.784], [8.241, 4.316, 5.476], [0.747, 9.041, 8.342], [3.014, 4.378, 10.041], [3.387, 4.96, 13.612], [8.145, 7.471, 11.217], [3.49, 6.4, 14.395], [8.18, 1.117, 6.437], [0.695, 7.567, 6.065], [9.844, 1.242, 8.447], [0.072, 10.287, 6.244], [0.232, 5.026, 5.595], [1.206, 9.361, 10.813], [2.716, 5.594, 6.009], [6.854, 4.629, 6.29], [5.634, 1.477, 6.657], [7.288, 1.22, 8.848], [4.911, 4.48, 13.157], [9.772, 1.103, 6.795], [0.725, 9.571, 12.347], [5.046, 8.304, 7.237], [3.22, 8.6, 8.966], [7.85, 7.55, 14.068], [7.978, 7.492, 9.604], [6.85, 6.189, 6.8], [1.723, 8.436, 9.586], [0.929, 5.877, 8.023], [10.278, 2.436, 5.997], [8.591, 0.308, 9.274], [7.044, 1.832, 7.352], [4.05, 9.89, 18.753], [3.008, 3.089, 22.512], [0.245, 1.12, 18.967], [1.759, 6.581, 24.098], [5.862, 4.836, 24.522], [9.371, 2.682, 18.749], [2.955, 10.215, 20.386], [0.612, 4.832, 24.524], [1.76, 3.083, 24.098], [8.973, 4.914, 16.874], [8.257, 3.083, 22.512], [4.297, 4.894, 20.759], [9.521, 1.271, 20.864], [9.671, 8.331, 22.994], [7.009, 3.084, 24.099], [3.761, 1.778, 16.335], [2.947, 3.124, 20.456], [0.615, 8.332, 24.518], [4.422, 8.335, 22.994], [5.536, 10.085, 22.708], [6.976, 1.256, 20.378], [5.257, 4.868, 18.819], [5.501, 7.693, 16.952], [0.614, 1.334, 24.521], [8.256, 6.586, 22.512], [4.175, 1.387, 20.86], [4.731, 4.815, 16.806], [3.717, 6.802, 16.551], [3.055, 4.837, 24.47], [5.423, 8.305, 19.018], [0.285, 6.58, 22.708], [2.973, 3.792, 14.643], [3.888, 6.609, 18.7], [9.265, 10.132, 18.786], [7.984, 10.012, 20.344], [9.365, 8.358, 20.897], [0.287, 3.084, 22.708], [3.006, 10.083, 22.51], [9.087, 7.117, 18.628], [9.672, 4.832, 22.995], [1.24, 7.113, 19.226], [6.708, 9.756, 18.616], [2.846, 3.57, 16.762], [1.181, 9.71, 19.761], [8.306, 1.337, 24.47], [1.758, 10.082, 24.095], [8.137, 6.799, 20.396], [1.76, 1.588, 20.169], [9.029, 4.876, 20.674], [9.672, 1.334, 22.994], [5.864, 1.334, 24.524], [7.008, 6.584, 24.097], [8.184, 2.875, 20.371], [3.056, 8.334, 24.469], [2.728, 6.501, 20.371], [3.056, 1.335, 24.463], [3.905, 8.296, 20.794], [8.303, 4.835, 24.467], [4.422, 4.835, 22.995], [2.016, 5.509, 16.731], [8.307, 8.334, 24.47], [8.256, 10.085, 22.513], [0.075, 8.601, 18.366], [5.535, 3.084, 22.71], [3.006, 6.584, 22.512], [5.864, 8.336, 24.521], [0.799, 10.455, 17.359], [0.283, 10.083, 22.708], [6.754, 8.337, 20.663], [4.424, 1.334, 22.992], [7.01, 10.084, 24.099], [5.535, 6.586, 22.707], [0.092, 5.032, 18.497], [6.654, 3.537, 19.168], [6.558, 6.374, 19.094], [1.843, 9.004, 13.387], [8.882, 2.668, 16.349], [5.5, 2.537, 14.77], [3.818, 3.286, 18.65], [7.945, 6.855, 16.393], [7.177, 9.457, 12.479], [4.431, 8.474, 12.93], [1.192, 2.824, 17.593], [5.549, 1.284, 18.398], [10.215, 7.887, 16.434], [7.728, 3.675, 14.562], [0.804, 6.976, 14.709], [6.741, 1.836, 16.482], [1.708, 4.709, 20.329], [9.855, 8.72, 12.745], [2.129, 0.191, 15.577], [4.264, 0.738, 13.622]]}, "structure_after_r2SCAN": {"cell_angstrom": [10.5, 10.5, 30.0], "elements": "Si O Si O Si O Si Si O O O Si O Si O O O Si O O O O Si O Si O O O O Si O O O O O O Si Si Si Si Si O O O O O Si O O O O O O O O O Si O O O Si Si O O O Si O Si O O Si Si O O Hf Hf O O Hf O Hf O O O O Hf Hf O Hf O Hf O O Hf O O O O O Hf O Hf O O O O Hf O O O O Hf O O Hf O O Hf Hf O O Hf O Hf Hf O Hf O O O Hf O O O Hf O O O O O O Hf Hf O Pm O O O Pm Pm O Pm O Pm O Pm O O Pm O O O Pm O", "tags": "01010000111111011111110110011001001011101000011110000010000101001101001012122112212112211222111221112121111122121111221112221212122122122212122211111111111111111111", "positions_angstrom": [[3.743, 9.258, 7.573], [5.507, 4.398, 10.49], [0.996, 9.025, 6.732], [3.967, 2.29, 11.311], [5.669, 6.847, 7.739], [3.729, 0.395, 7.787], [1.188, 6.043, 6.412], [9.689, 3.949, 6.181], [8.679, 0.622, 10.841], [8.372, 9.144, 9.021], [7.546, 5.063, 11.896], [10.05, 1.967, 13.221], [1.763, 6.98, 10.246], [1.881, 5.393, 10.638], [6.398, 7.084, 9.164], [8.578, 1.202, 13.386], [5.472, 6.866, 11.689], [8.262, 8.34, 12.572], [0.412, 4.779, 10.243], [9.63, 5.821, 13.494], [2.255, 8.59, 16.05], [0.495, 0.856, 12.448], [3.985, 4.706, 6.534], [0.161, 2.18, 14.68], [4.689, 0.986, 12.003], [5.349, 4.508, 5.608], [6.988, 3.467, 7.442], [9.634, 3.36, 12.491], [6.3, 1.552, 12.095], [10.188, 5.199, 8.847], [9.614, 4.097, 7.808], [4.624, 10.011, 11.413], [8.946, 6.193, 9.131], [3.477, 3.138, 6.772], [2.314, 5.407, 12.227], [4.702, 2.614, 8.854], [5.972, 5.347, 11.718], [7.689, 0.711, 12.131], [4.267, 3.427, 10.167], [4.295, 1.884, 7.469], [8.654, 4.616, 13.04], [2.595, 9.152, 6.424], [4.532, 5.652, 7.784], [8.241, 4.316, 5.476], [0.747, 9.041, 8.342], [2.959, 4.384, 9.952], [3.467, 5.239, 13.388], [8.182, 7.63, 11.127], [3.544, 6.732, 14.085], [8.18, 1.117, 6.437], [0.695, 7.567, 6.065], [9.844, 1.242, 8.447], [0.072, 10.287, 6.244], [0.232, 5.026, 5.595], [1.189, 9.426, 10.799], [2.716, 5.594, 6.009], [6.854, 4.629, 6.29], [5.634, 1.477, 6.657], [7.288, 1.22, 8.848], [4.993, 4.752, 12.955], [9.772, 1.103, 6.795], [0.692, 9.737, 12.308], [5.046, 8.304, 7.237], [3.22, 8.6, 8.966], [7.474, 7.68, 13.808], [7.992, 7.526, 9.535], [6.85, 6.189, 6.8], [1.718, 8.483, 9.592], [0.929, 5.877, 8.023], [10.278, 2.436, 5.997], [8.603, 0.322, 9.247], [7.044, 1.832, 7.352], [4.08, 10.256, 18.201], [2.944, 3.414, 21.941], [0.272, 1.391, 18.539], [1.695, 6.906, 23.527], [5.798, 5.16, 23.951], [9.392, 2.964, 18.191], [2.966, 10.521, 19.854], [0.549, 5.156, 23.953], [1.696, 3.408, 23.527], [9.004, 5.171, 16.434], [8.193, 3.407, 21.941], [4.256, 5.237, 20.226], [9.476, 1.554, 20.303], [9.607, 8.656, 22.423], [6.945, 3.408, 23.528], [3.671, 2.045, 16.006], [2.762, 3.389, 19.839], [0.551, 8.656, 23.947], [4.358, 8.66, 22.423], [5.472, 10.41, 22.137], [6.984, 1.568, 19.796], [5.257, 5.196, 18.384], [5.314, 8.099, 16.286], [0.55, 1.658, 23.95], [8.192, 6.911, 21.94], [4.149, 1.72, 20.267], [4.606, 5.137, 16.411], [3.568, 7.107, 16.207], [2.992, 5.161, 23.899], [5.415, 8.688, 18.42], [0.221, 6.904, 22.137], [3.095, 4.025, 14.36], [3.93, 6.942, 18.239], [9.342, 10.36, 18.242], [7.997, 10.312, 19.737], [9.31, 8.672, 20.369], [0.223, 3.408, 22.137], [2.942, 10.407, 21.939], [9.192, 7.423, 18.114], [9.608, 5.156, 22.424], [1.251, 7.371, 18.624], [6.726, 10.096, 18.021], [2.87, 3.842, 16.452], [1.253, 9.962, 19.137], [8.242, 1.662, 23.899], [1.694, 10.406, 23.524], [8.147, 7.128, 19.806], [1.672, 1.757, 19.932], [9.036, 5.197, 20.097], [9.608, 1.659, 22.423], [5.8, 1.658, 23.952], [6.944, 6.909, 23.526], [8.189, 3.189, 19.804], [2.992, 8.658, 23.898], [2.692, 6.827, 19.854], [2.992, 1.66, 23.892], [3.897, 8.626, 20.244], [8.239, 5.159, 23.896], [4.358, 5.159, 22.424], [1.856, 5.715, 16.245], [8.243, 8.659, 23.899], [8.192, 10.41, 21.942], [0.231, 8.902, 17.644], [5.472, 3.409, 22.138], [2.943, 6.909, 21.94], [5.801, 8.661, 23.95], [0.805, 10.892, 16.829], [0.219, 10.407, 22.137], [6.727, 8.631, 20.045], [4.36, 1.658, 22.421], [6.946, 10.408, 23.528], [5.471, 6.91, 22.136], [0.091, 5.334, 18.069], [6.687, 3.9, 18.667], [6.625, 6.731, 18.342], [1.733, 9.217, 13.42], [8.74, 2.986, 15.947], [5.393, 2.808, 14.452], [3.957, 3.552, 18.226], [7.96, 7.079, 16.12], [7.252, 9.67, 12.414], [5.094, 8.503, 13.008], [1.423, 3.23, 17.735], [5.51, 1.626, 18.015], [9.969, 8.185, 15.813], [7.667, 3.972, 14.174], [0.765, 7.158, 14.401], [6.644, 2.205, 16.131], [1.665, 5.076, 19.883], [9.82, 8.863, 12.716], [2.223, 0.386, 15.182], [4.29, 0.884, 13.582]]}, "notes_on_the_results": {"known_limit": "Where our DFT code holds a lanthanide's 4f shell in the core, it uses pslibrary's PAW files with an added f projector. That projector was set by agreement with VASP, so a repeat in VASP isn't wholly independent. "}, "run_times": ["melt and quench of 2 cells with the learned potential PET-MAD, 64 runs (164 atoms): 2,072 to 5,028 s each on 4 vCPUs (AMD EPYC, Intel Xeon).", "r²SCAN relaxation in our DFT code, 128 runs (164 atoms): 156 to 1,005 s each on 16 vCPUs (AMD EPYC, Intel Xeon).", "HSE06 single point in our DFT code, 4 runs (164 atoms): 430 to 716 s each on 16 vCPUs (AMD EPYC, Intel Xeon)."]}